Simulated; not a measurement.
{"formula": "Sr2ScPd3Sn4", "space_group": "P-4m2", "property": "relaxed structure and formation energy", "method": {"name": "r²SCAN", "program": "dft", "known_error": "On alloys and other crystals with few anions or none in our tests, it missed measured formation enthalpies by 0.05 eV per atom and volumes by 1.5% on average. Its competing phases and elements may have used any of our builds. Put on one zero, their energies agreed within 0.13 meV per atom in nine of ten, but about one magnetic run in fifty ended in another state."}, "notes": ["A learned potential took the relaxation's first steps, and DFT finished it. No distortion of lower symmetry was looked for, except any that an order of spins or orbitals brings, so the crystal may be unstable against one.", "The values with spin–orbit coupling rest on a further run, with no atom moved. All the others leave it out.", "The hull is built from a list of measured and predicted phases of these elements, in the same method. Most of those were relaxed by a learned potential and then loosely by DFT, which in a few left the potential's cell as it was.", "In our tests the cohesive energies of 22 transition metals missed by 0.4 eV per atom on average, and a compound carries its elements' errors in proportion.", "The states at the Fermi level are averaged over about 0.1 eV.", "A label such as Pd1 counts that element's sites, in the structure's order.", "Our list of phases has no other structure of this formula, so none was compared.", "r²SCAN puts grey tin, the reference for Sn, about 0.1 eV per atom too far below white tin, the metal (against the real difference in Mehl et al., arXiv:2010.07168). So a metal's formation energy can be about 0.1 eV too high for each Sn atom, as our fit to measured intermetallics also finds, with a wide scatter. That changes its energy above the hull only where elemental Sn is a competing phase."], "structure": {"cell": {"a": 4.543, "c": 11.796}, "sites": [["Sr", "2g", 0, 0.5, 0.2563], ["Sc", "1a", 0, 0, 0], ["Pd", "1b", 0.5, 0.5, 0], ["Pd", "2g", 0, 0.5, 0.6244], ["Sn", "1c", 0.5, 0.5, 0.5], ["Sn", "1d", 0, 0, 0.5], ["Sn", "2g", 0, 0.5, 0.853]], "relaxed_in": "r²SCAN", "before_relaxation": {"source": "a calculated one from the Alexandria database", "space_group": "P-4m2", "cell": {"a": 4.53, "c": 12.055}, "sites": [["Sr", "2g", 0, 0.5, 0.2561], ["Sc", "1a", 0, 0, 0], ["Pd", "1b", 0.5, 0.5, 0], ["Pd", "2g", 0, 0.5, 0.628], ["Sn", "1c", 0.5, 0.5, 0.5], ["Sn", "1d", 0, 0, 0.5], ["Sn", "2g", 0, 0.5, 0.8522]]}}, "values": {"formation_energy_eV_per_atom": -0.709, "energy_above_hull_meV_per_atom": 92, "cohesive_energy_eV_per_atom": 4.0, "band_gap_eV": 0.0, "states_at_fermi_level_per_eV_per_atom": 0.58, "unenhanced_sommerfeld_coefficient_mJ_per_K2_per_mol_of_atoms": 1.38, "density_g_per_cm3": 6.92, "volume_Å3_per_atom": 24.35, "magnetic_order": "none", "formation_energy_with_spin_orbit_eV_per_atom": -0.707, "band_gap_with_spin_orbit_eV": 0.0, "states_at_fermi_level_with_spin_orbit_per_eV_per_atom": 0.58, "dimensions_of_bonding": 3, "is_polar": false, "nearest_neighbours_Å": {"Pd–Sn": 2.7, "Sc–Sn": 2.86, "Sr–Sn": 3.46}, "neighbours": {"Sr": "8 Sn (4 at 3.46 and 4 at 3.66 Å), 6 Pd (4 at 3.51 and 2 at 3.78 Å) and 2 Sc at 3.78 Å", "Sc": "4 Sn at 2.86 Å, 4 Pd at 3.21 Å and 4 Sr at 3.78 Å", "Pd1": "4 Sn at 2.86 Å, 4 Sc at 3.21 Å and 4 Sr at 3.78 Å", "Pd2": "5 Sn at 2.70 Å and 4 Sr at 3.51 Å", "Sn1 and Sn2": "4 Pd at 2.70 Å, 4 Sn at 3.21 Å and 4 Sr at 3.66 Å [distorted cuboctahedron]", "Sn3": "3 Pd (1 at 2.70 and 2 at 2.86 Å), 2 Sc at 2.86 Å and 4 Sr at 3.46 Å"}, "lowest_mixture_of_other_formulas": [{"formula": "ScPd2Sn", "space_group": "Fm-3m", "share_of_atoms": 0.4, "formation_energy_eV_per_atom": -0.888, "structure_is_from": "the Materials Project"}, {"formula": "SrPdSn2", "space_group": "Cmcm", "share_of_atoms": 0.4, "formation_energy_eV_per_atom": -0.716, "structure_is_by_analogy": true}, {"formula": "SrSn", "space_group": "Cmcm", "share_of_atoms": 0.2, "formation_energy_eV_per_atom": -0.795, "structure_is_from": "the Materials Project"}], "energy_above_that_mixture_meV_per_atom": 92}, "notes_on_the_results": {"notes": ["The formation energy is relative to fcc Sr (ferromagnetic in r²SCAN, unlike the real metal; the moments lower that metal by about 8 meV per Sr atom), hcp Sc (ferromagnetic in r²SCAN, unlike the real metal; the moments lower that metal by about 40 meV per Sc atom), fcc Pd (ferromagnetic in r²SCAN, unlike the real metal; the moments lower that metal by about 10 meV per Pd atom) and grey Sn.", "No lower state came from starting with parallel or opposed spins."]}, "run_times": {"relaxation_and_ground_state": ["The learned potential PET-MAD, first guess at the structure, which DFT may not use (10 atoms): 16 s on 4 vCPUs (AMD EPYC).", "r²SCAN single point, 8 runs: from 13 s (10 atoms, 128 k-points, light settings) to 62 s (20 atoms, 64 k-points, spin-polarised, light settings) on 4 vCPUs (Intel Xeon), summing to 4.3 min.", "r²SCAN single point (20 atoms, 64 k-points, spin-polarised, light settings): 29 s on 16 vCPUs (Intel Xeon).", "r²SCAN relaxation (10 atoms, 144 k-points, 6 steps): 37 s on 4 vCPUs (Intel Xeon).", "r²SCAN single point with band energies (10 atoms, 196 k-points, bands at 93 k-points): 22 s on 16 vCPUs (Intel Xeon).", "r²SCAN single point with density of states (10 atoms, 147 k-points, 1,176-point k-mesh for the density of states): 21 s on 16 vCPUs (Intel Xeon).", "r²SCAN+SOC single point with density of states (10 atoms, 147 k-points, 1,176-point k-mesh for the density of states): 58 s on 16 vCPUs (Intel Xeon).", "Together these used 55 vCPU-minutes."]}}